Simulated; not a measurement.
{"formula": "MgCoF6", "space_group": "R-3", "property": "relaxed structure and formation energy", "method": {"name": "r²SCAN+U (U = 2.3 eV on Co)", "program": "dft", "known_error": "On oxides and halides with a U in our tests, it missed measured formation enthalpies by 0.03 eV per atom and volumes by 1% on average. Its competing phases and elements may have used any of our builds. Put on one zero, their energies agreed within 0.13 meV per atom in nine of ten, but about one magnetic run in fifty ended in another state."}, "notes": ["A learned potential took the relaxation's first steps, and DFT finished it. No distortion of lower symmetry was looked for, except any that an order of spins or orbitals brings, so the crystal may be unstable against one.", "The hull is built from a list of measured and predicted phases of these elements, in the same method. Most of those were relaxed by a learned potential and then loosely by DFT, which in a few left the potential's cell as it was.", "The energies of the metals with a U, and of O₂, F₂ and Cl₂, each have a shift that is fitted to measured formation enthalpies.", "In our tests on fluorides of Cr and Co, the method favoured the metal's higher valence by about 0.2 eV per metal atom, which bears on the energy above the hull.", "The formation energy is relative to hcp Mg, Co's fitted energy and F₂'s fitted energy.", "Our list of phases has no other structure of this formula, so none was compared.", "The relaxed crystal is itself among the listed phases, one from the Materials Project.", "Its gap is called direct or indirect in the zone of the magnetic cell, which is twice as large as the crystal's primitive cell and folds its bands.", "In our tests on five chlorides and bromides, the gap in r²SCAN with a U was up to 1.5 eV too narrow. We have tested no fluoride, whose gap may be several eV too narrow.", "r²SCAN+U can choose the wrong magnetic order, or give one to a crystal that really has none."], "caution": "Some of these results are doubtful; see the notes after them.", "structure": {"cell": {"a": 4.889, "c": 12.969}, "sites": [["Mg", "3a", 0, 0, 0], ["Co", "3b", 0, 0, 0.5], ["F", "18f", 0.0223, 0.382, 0.2456]], "relaxed_in": "r²SCAN+U (U = 2.3 eV on Co)", "before_relaxation": {"source": "a calculated one from the Materials Project", "space_group": "R-3", "cell": {"a": 5.018, "c": 13.294}, "sites": [["Mg", "3a", 0, 0, 0], ["Co", "3b", 0, 0, 0.5], ["F", "18f", 0.0129, 0.3925, 0.2469]]}}, "values": {"formation_energy_eV_per_atom": -2.531, "energy_above_hull_meV_per_atom": 0, "band_gap_eV": 2.08, "gap_is_direct": false, "least_direct_gap_eV": 2.11, "density_g_per_cm3": 3.66, "volume_Å3_per_atom": 11.19, "magnetic_order": "antiferromagnetic", "kind_of_order_is_decided_in_this_method": false, "net_moment_μB_per_formula_unit": 0.0, "dimensions_of_bonding": 3, "is_polar": false, "nearest_neighbours_Å": {"Co–F": 1.78, "Mg–F": 1.99}, "neighbours": {"Mg": "6 F at 1.99 Å [MgF₆ octahedron]", "Co": "6 F at 1.78 Å [CoF₆ octahedron]", "F": "1 Co at 1.78 Å and 1 Mg at 1.99 Å"}, "shortest_distances_of_other_pairs_Å": {"Mg–Co": 3.56}, "lowest_mixture_of_other_formulas": [{"formula": "CoF3", "space_group": "C2/c", "share_of_atoms": 0.5, "formation_energy_eV_per_atom": -2.131}, {"formula": "MgF2", "space_group": "P4_2/mnm", "share_of_atoms": 0.375, "formation_energy_eV_per_atom": -3.849, "structure_is_from": "the Materials Project"}, {"formula": "F2", "share_of_atoms": 0.125}], "energy_above_that_mixture_meV_per_atom": -22}, "notes_on_the_results": {"notes": ["The lowest orders that were compared lie within 1 meV per magnetic atom of each other, so in this method the crystal would order only below about 10 K, if at all, unless other pairs of spins couple more strongly.", "Through its 6 F, Mg shares corners with 6 Co. Through its 6 F, Co shares corners with 6 Mg.", "The magnetic order is undecided, since the lowest states are too close to rank with confidence.", "The gap depends on the order: in r²SCAN+U and on the same k-points, another state, with a net moment of 1.0 μB per formula unit, has a gap that is 0.16 eV narrower.", "Occupations of the d shells' natural orbitals, out of 1 for each spin, with U = 2.3 eV on Co: Co, majority 1.00 × 2, 0.99, 0.44 × 2 and minority 1.00 × 2, 0.36 × 2, 0.21.", "The electrons with a U may settle in several states, and this is the lowest that a search found in this cell."]}, "run_times": {"relaxation_and_ground_state": ["r²SCAN+U single point, 15 runs: from 3 s (8 atoms, 100 k-points, light settings) to 15 s (8 atoms, 432 k-points, spin-polarised) on 4 vCPUs (AMD EPYC), summing to 1.9 min.", "r²SCAN+U single point, 7 runs (16 atoms, spin-polarised): from 5 s (196 k-points, light settings) to 18 s (216 k-points) on 16 vCPUs (AMD EPYC), summing to 70 s.", "r²SCAN+U relaxation, 3 runs (8 atoms, spin-polarised): from 8 s (100 k-points, 7 steps) to 14 s (100 k-points, 9 steps) on 4 vCPUs (AMD EPYC), summing to 35 s.", "r²SCAN+U relaxation (16 atoms, 49 k-points, spin-polarised, 8 steps): 9 s on 16 vCPUs (AMD EPYC).", "r²SCAN+U search for the lowest filling of the orbitals, 2 runs (spin-polarised, light settings): 9 s (16 atoms, 18 k-points) and 33 s (8 atoms, 3×3×3 k-mesh) on 4 vCPUs (AMD EPYC).", "r²SCAN+U single point with band energies, 3 runs (16 atoms, 216 k-points, spin-polarised): from 15 s (bands at 15 k-points) to 26 s (bands at 179 k-points) on 16 vCPUs (AMD EPYC), summing to 61 s.", "Together these used 50 vCPU-minutes."]}}